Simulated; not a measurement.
{"formula": "Mg5Co", "space_group": "C2/m", "property": "magnetic ordering temperature, exchange couplings and magnons", "method": {"name": "r²SCAN linear response, with a classical Monte Carlo", "program": "The DFT code and UppASD 6.0.2"}, "notes": ["The spins are turned slightly, with all the electrons free to relax, and the energy is mapped on E = −Σ J e·e over pairs of unit vectors, so a positive J favours parallel spins.", "The Curie–Weiss temperature is much rougher than an ordering temperature, and can have the wrong sign where couplings compete.", "A coupling's neighbours are the number of such pairs that an atom of its first site has, on average.", "The remaining notes are on the crystal's structure and ground state.", "r²SCAN puts the magnetic metals Cr, Fe and Co too low in energy beside many of their compounds, so one that has been made can seem unstable, most of all where that element is among its competing phases.", "r²SCAN can give a metal moments that are too large, or that the real one lacks, and can choose the wrong order."], "caution": "Some of these results are doubtful; see the notes after them.", "values": {"neel_temperature_K": 97, "mean_field_temperature_K": 190, "curie_weiss_temperature_K": -166, "model_keeps_the_order": true, "magnon_bandwidth_meV": 87, "fastest_magnon_speed_km_per_s": 49, "mean_spins_with_what_they_induce_μB": {"Co": 1.44}, "chief_couplings": [{"pair": "Co–Co", "distance_Å": 3.29, "neighbours": 2, "spins": "opposed", "J_meV": -16.7}, {"pair": "Co–Co", "distance_Å": 5.62, "neighbours": 4, "spins": "half opposed", "J_meV": -3.1}, {"pair": "Co–Co", "distance_Å": 6.57, "neighbours": 2, "spins": "parallel", "J_meV": 2.7}, {"pair": "Co–Co", "distance_Å": 7.1, "neighbours": 2, "spins": "parallel", "J_meV": 1.0}, {"pair": "Co–Co", "distance_Å": 7.29, "neighbours": 2, "spins": "opposed", "J_meV": -1.3}, {"pair": "Co–Co", "distance_Å": 7.29, "neighbours": 2, "spins": "parallel", "J_meV": -0.4}, {"pair": "Co–Co", "distance_Å": 7.83, "neighbours": 4, "spins": "opposed", "J_meV": -0.8}, {"pair": "Co–Co", "distance_Å": 9.86, "neighbours": 2, "spins": "opposed", "J_meV": -1.6}]}, "structure": {"cell": {"a": 10.754, "b": 3.287, "c": 7.105, "beta": 109.74}, "sites": [["Mg", "2a", 0, 0, 0], ["Mg", "4i", 0.3374, 0, 0.2019], ["Mg", "4i", 0.3558, 0, 0.6425], ["Co", "2c", 0, 0, 0.5]], "relaxed_in": "r²SCAN", "starting_structure": "a calculated one from the Alexandria database"}, "ground_state": {"method": "r²SCAN", "program": "dft", "energy_above_hull_meV_per_atom": 88, "magnetic_order": "antiferromagnetic"}, "notes_on_the_results": {"notes": ["In this calculation it is a metal.", "All of one atom's couplings add up to: Co +50.2 meV. In such a sum each counts as positive where it favours this order. The model fades them out between 12 and 24 Å, and each sum is of the faded ones, though the chief couplings are given whole. Pairs that the crystal's symmetry relates have different couplings in this order, which no Heisenberg model on a rigid lattice would give. The couplings are therefore averaged for all but the magnons, and then add up to: Co +49.1 meV. In the model, parallel spins lie 46 meV per spin above this order, with the structure held.", "In the model this order is stable against every small turn, so no spiral, canting or other order lies lower. But the DFT code, with all the couplings that its k-mesh gives and none faded out, warned that the order is unstable. So it is doubtful that the order holds, though the model keeps it.", "The magnons are from linear spin-wave theory without anisotropy. The long waves' speed in the slowest direction couldn't be settled. The higher magnons would be broadened by the electrons' spin flips.", "The response is on a k-mesh of 432 points, with a smearing of 0.1 eV.", "A metal's distant couplings converge slowly. In our test on 142 metals of up to 16 atoms, by the force theorem, a k-mesh 1.5 times as fine, with the couplings faded out by 36 Å, changed the mean-field temperature by a median 1%. It changed those stiffnesses and magnon speeds that we would give as values by a median 3%, and one in ten by over 14%, and it reversed the order's stability against small turns in 9 of the metals."]}, "run_times": {"this_property": ["r²SCAN single point (12 atoms, 75 k-points, spin-polarised, light settings): 7 s on 16 vCPUs (Intel Xeon).", "r²SCAN single point with exchange couplings (12 atoms, 432 k-points, spin-polarised): 12 min on 16 vCPUs (Intel Xeon).", "UppASD, classical Heisenberg Monte Carlo temperature scan with the model's ground state and spin waves (2 spins and 482 couplings per cell, supercells of some thousands of spins): 4.8 min on 2 vCPUs (AMD EPYC).", "Together these used 3.5 vCPU-hours."]}}